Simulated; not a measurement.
{"formula": "Ir3InAl2", "space_group": "P4/mmm", "property": "relaxed structure and formation energy", "method": {"name": "r²SCAN", "program": "our DFT code", "known_error": "On alloys and other crystals with few anions or none in our tests, it missed measured formation enthalpies by 0.05 eV per atom and volumes by 1.5% on average. Its competing phases and elements may have used any of our builds. Put on one zero, their energies agreed within 0.13 meV per atom in nine of ten, but about one magnetic run in fifty ended in another state."}, "notes": ["A learned potential took the relaxation's first steps, and DFT finished it. No distortion of lower symmetry was looked for, except any that an order of spins or orbitals brings, so the crystal may be unstable against one.", "The values with spin–orbit coupling rest on a further run, with no atom moved. All the others leave it out. In our tests on six compounds, our DFT code and VASP differed by 0.01 eV per atom on average in the coupling's effect on the formation energy.", "The hull is built from a list of measured and predicted phases of these elements, in the same method. Most of those were relaxed by a learned potential and then loosely by DFT, which in a few left the potential's cell as it was.", "In our tests the cohesive energies of 22 transition metals missed by 0.4 eV per atom on average, and a compound carries its elements' errors in proportion.", "The states at the Fermi level are averaged over about 0.1 eV.", "A label such as Ir1 counts that element's sites, in the structure's order.", "The formation energy is relative to fcc Ir, tetragonal In and fcc Al.", "Our list of phases has no other structure of this formula, so none was compared."], "values": {"formation_energy_eV_per_atom": -0.745, "energy_above_hull_meV_per_atom": 17, "cohesive_energy_eV_per_atom": 5.9, "band_gap_eV": 0.0, "states_at_fermi_level_per_eV_per_atom": 0.3, "unenhanced_sommerfeld_coefficient_mJ_per_K2_per_mol_of_atoms": 0.7, "density_g_per_cm3": 14.17, "volume_Å3_per_atom": 14.56, "magnetic_order": "none", "formation_energy_with_spin_orbit_eV_per_atom": -0.715, "band_gap_with_spin_orbit_eV": 0.0, "states_at_fermi_level_with_spin_orbit_per_eV_per_atom": 0.3, "dimensions_of_bonding": 3, "is_polar": false, "nearest_neighbours_Å": {"Ir–Al": 2.56, "Ir–In": 2.86}, "neighbours": {"Ir1": "8 Al at 2.61 Å and 6 Ir (4 at 2.98 and 2 at 2.99 Å)", "Ir2": "4 Al at 2.56 Å, 4 In at 2.86 Å and 5 Ir (4 at 2.98 and 1 at 2.99 Å)", "In": "8 Ir at 2.86 Å and 4 In at 2.98 Å", "Al": "8 Ir (4 at 2.56 and 4 at 2.61 Å) and 4 Al at 2.98 Å"}, "shortest_distances_of_other_pairs_Å": {"In–Al": 3.38}, "lowest_mixture_of_other_formulas": [{"formula": "IrAl", "space_group": "Pm-3m", "share_of_atoms": 0.667, "formation_energy_eV_per_atom": -1.037, "structure_is_from": "the Materials Project"}, {"formula": "IrIn2", "space_group": "Fm-3m", "share_of_atoms": 0.25, "formation_energy_eV_per_atom": -0.282, "structure_is_from": "Alexandria"}, {"formula": "Ir", "share_of_atoms": 0.083}], "energy_above_that_mixture_meV_per_atom": 17}, "structure": {"cell": {"a": 2.979, "c": 9.847}, "sites": [["Ir", "1a", 0, 0, 0], ["Ir", "2g", 0, 0, 0.3039], ["In", "1d", 0.5, 0.5, 0.5], ["Al", "2h", 0.5, 0.5, 0.1566]], "relaxed_in": "r²SCAN", "before_relaxation": {"source": "a calculated one from the Alexandria database", "space_group": "P4/mmm", "cell": {"a": 2.998, "c": 9.969}, "sites": [["Ir", "1a", 0, 0, 0], ["Ir", "2g", 0, 0, 0.3037], ["In", "1d", 0.5, 0.5, 0.5], ["Al", "2h", 0.5, 0.5, 0.1567]]}}, "notes_on_the_results": {"notes": ["The relaxed crystal is itself among the listed phases, one from Alexandria.", "No lower state came from starting with parallel spins."]}, "run_times": {"relaxation_and_ground_state": ["The learned potential PET-MAD, first guess at the structure, which DFT may not use (6 atoms): 12 s on 4 vCPUs (Intel Xeon).", "Our DFT code, r²SCAN single point, 5 runs (6 atoms): from 6 s (128 k-points, spin-polarised) to 10 s (972 k-points) on 4 vCPUs (AMD EPYC), summing to 40 s.", "Our DFT code, r²SCAN relaxation (6 atoms, 432 k-points, 6 steps): 11 s on 4 vCPUs (AMD EPYC).", "Our DFT code, r²SCAN relaxation (6 atoms, 972 k-points, 5 steps): 8 s on 16 vCPUs (AMD EPYC).", "Our DFT code, r²SCAN single point with band energies (6 atoms, 484 k-points, bands at 241 k-points): 13 s on 4 vCPUs (AMD EPYC).", "Our DFT code, r²SCAN single point with density of states (6 atoms, 200 k-points, 1,600-point k-mesh for the density of states): 10 s on 4 vCPUs (AMD EPYC).", "Our DFT code, r²SCAN+SOC single point with density of states (6 atoms, 200 k-points, 1,600-point k-mesh for the density of states): 10 s on 16 vCPUs (AMD EPYC).", "Together these used 11 vCPU-minutes."]}}